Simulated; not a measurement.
{"formula": "Cs2SeO3", "space_group": "P-3m1", "property": "refractive index and optical absorption", "method": {"name": "r²SCAN by independent particles, moved to HSE06's gap, without excitons, local fields, phonons or spin–orbit coupling", "program": "dft", "known_error": "In our tests on 54 crystals with direct gaps over 1.2 eV, it missed the refractive index measured below the gap by 3% on average, while Abbe numbers were about a quarter too high, and absorption near the edge was often only half the measured."}, "notes": ["Coordinates of k are in the reciprocal axes of the conventional cell.", "The remaining notes are on the crystal's structure and ground state.", "The gap in r²SCAN is typically 20 to 30% too narrow, by our tests."], "values": {"refractive_index_at_long_wavelengths": 1.68, "electronic_permittivity": 2.81, "refractive_index_at_589_nm": 1.7, "refractive_index_at_589_nm_by_polarisation": {"across c": 1.73, "along c": 1.65}, "birefringence_at_long_wavelengths": 0.073, "birefringence_at_589_nm": 0.078, "abbe_number": 40, "onset_of_direct_absorption_at_1_per_μm_eV": 5.6, "onset_above_band_gap_eV": 0.08, "onset_of_direct_absorption_at_10_per_μm_eV": 5.64, "direct_absorption_at_589_nm_per_μm": 0, "efficiency_of_an_ideal_solar_cell_0.5_μm_thick_by_direct_absorption_percent": 0.0}, "structure": {"cell": {"a": 6.631, "c": 7.916}, "sites": [["Cs", "1a", 0, 0, 0], ["Cs", "1b", 0, 0, 0.5], ["Cs", "2d", "1/3", "2/3", 0.1534], ["Se", "2d", "1/3", "2/3", 0.6804], ["O", "6i", 0.1996, 0.8004, 0.7715]], "relaxed_in": "r²SCAN", "starting_structure": "a calculated one from the Open Quantum Materials Database"}, "ground_state": {"method": "r²SCAN", "program": "dft", "energy_above_hull_meV_per_atom": 0, "magnetic_order": "none"}, "notes_on_the_results": {"notes": ["Every transition is moved up by 0.87 eV, which makes the least direct gap 5.60 eV, as in HSE06. The band gap in HSE06 is 5.52 eV, and without phonons nothing is absorbed between the two.", "The transition across r²SCAN's least direct gap, at a point near k = (0.36, 0.01, 0.34), is weak: its Kane energy 2|p|²/m is 0.40 eV, as a mean over polarisations (0.57 across c and 0.06 along c). The first transition at that point whose mean Kane energy is 1 eV or more lies 2.08 eV higher. But absorption is strong just above that gap, so the transition across the least direct gap doesn't describe the edge.", "The polarisations' onsets lie close together: their spread, from where one reaches 1 per μm to where all do, is 0.02 eV.", "Up to 13 eV, the mean ε₂, smoothed by 0.1 eV, has 5 peaks, of which the lowest in energy and the most prominent are 1.5 at 5.8 eV, 1.9 at 6.2 eV, 2.5 at 7.7 eV and 3.1 at 10.4 eV.", "The onsets share the error of HSE06's gap. In our tests on crystals other than halides to which it gave 4 to 6 eV, HSE06 missed 14 measured band gaps by 0.4 eV on average, nearly always too narrow, and 28 edges of absorption by as much, either way.", "The remaining notes are on the crystal's structure and ground state.", "The crystal's relaxation began in space group P-3 with 12 atoms in the primitive cell, and ended within 0.03 Å of the higher symmetry of space group P-3m1."]}, "run_times": {"this_property": ["HSE06 single point with band energies (12 atoms, 18 k-points, bands at 3 k-points): 19 s on 16 vCPUs (Intel Xeon).", "r²SCAN single point with independent-particle optics (12 atoms, 72 k-points, 108 bands, k·p interpolation between the k-points): 44 s on 4 vCPUs (Intel Xeon).", "r²SCAN single point with independent-particle optics (12 atoms, 72 k-points, 1 k-point for the optics, 32 empty bands): 17 s on 4 vCPUs (Intel Xeon).", "Together these used 9.1 vCPU-minutes."]}}